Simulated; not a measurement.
{"formula": "Ta2C", "space_group": "Pnnm", "property": "optical response and colour of a metal", "method": {"name": "r²SCAN", "program": "dft", "known_error": "In our tests on 21 metals, its reflectance near 633 nm missed the measured one by 4 percentage points in the median, but by 19 to 28 in copper, TiN and AuAl₂, and in an earlier test by 38 in VN."}, "notes": ["The spectrum is that of independent particles, without local fields or spin–orbit coupling. The free electrons' damping isn't calculated, but taken as 0.1 eV. The transitions between bands are smeared by 0.1 eV, and their lifetimes, which would smooth peaks and dips, are left out.", "A reflectance is a flat surface's at normal incidence, and the colour is that of its mirror reflection in daylight. They and ε are means over polarisations. The film is free-standing and has that mean ε, and the sunlight is AM1.5G. The sphere is far smaller than the wavelength, and a value for a range is a mean over photon energy.", "The lowest plasmon is taken as the first energy at which ε₁ rises through zero with an ε₂ under 2, or under 5 if that zero is sharp. The strongest peak of energy loss can lie far higher. Over 8 eV ε₁ often grazes zero, so the plasmon can be many eV wide, and another zero could have counted. Its energy hasn't been tested against measurement."], "structure": {"cell": {"a": 4.902, "b": 5.511, "c": 3.06}, "sites": [["Ta", "4g", 0.2419, 0.3449, 0], ["C", "2a", 0, 0, 0]], "relaxed_in": "r²SCAN", "starting_structure": "a calculated one from the Alexandria database"}, "values": {"unscreened_plasma_energy_of_free_electrons_eV": 3.36, "least_unscreened_plasma_energy_over_polarisations_eV": 3.22, "polarisation_of_plasmon_and_onset": "none, as they are those of the mean ε", "lowest_plasmon_eV": 22.55, "interband_onset_eV": null, "reflectance_percent": {"450 nm": 47, "550 nm": 48, "633 nm": 50, "650 nm": 50}, "permittivity_at_633_nm": {"ε1": 4.7, "ε2": 20}, "interband_ε2": {"0.5 eV": 47, "0.75 eV": 39, "1 eV": 33, "1.25 eV": 27, "1.5 eV": 24, "2 eV": 19, "3 eV": 16, "5 eV": 12}, "colour_CIELAB": {"L*": 75, "a*": 2, "b*": 1, "C*": 2}, "sunlight_absorbed_by_an_opaque_piece_percent": 47, "daylight_through_a_10_nm_film_percent": 25, "width_of_hyperbolic_range_eV": 0.0, "absorption_of_a_small_sphere_in_water_um2_per_um3": {"400 to 700 nm": 13, "700 to 1350 nm": 5.0}, "mean_interband_ε2_from_800_to_2500_nm": 33}, "ground_state": {"method": "r²SCAN", "program": "dft", "energy_above_hull_meV_per_atom": 44, "magnetic_order": "none"}, "notes_on_the_results": {"notes": ["The free electrons' plasma energy is 3.36 eV (3.4 along a, 3.4 along b and 3.2 along c). The mean ε₁ first rises through zero at 0.63 eV, but with an ε₂ of 47 that is too damped to count as a plasmon. The lowest zero that is sharp, or has little loss, is the plasmon at 22.55 eV.", "The mean ε₂ of the transitions between bands is already over 1 at 0.3 eV, the lowest energy that is looked at, so no onset is given. A clear window, in which it stays under 1 just above the plasmon, is looked for only where the plasmon lies under 5 eV.", "At 633 nm, depending on the polarisation, it reflects 47% along a, 52% along b and 51% along c, a contrast of 5 points.", "The absorption of a small sphere of it in water has no strong, clear peak between 0.5 and 5 eV, but rises to 36 μm² per μm³ by 5 eV. The sphere's plasmon needs ε₁ near −3.5 and a small ε₂.", "From 4.69 eV to 6.93 eV, ε₁ is negative for one polarisation and positive for another, and that is the widest of several such stretches. But to count as hyperbolic it has to be larger in size than ε₂ in both, and no such range is 0.05 eV wide. Within that stretch it comes nearest at 5.28 eV, where ε is −1.4 + 11i along a, 4.1 + 11i along b and −0.18 + 13i along c.", "The remaining notes are on the crystal's structure and ground state.", "The crystal lies 44 meV per atom above another structure of this formula, a measured one (COD 8101059) in space group P-3m1."]}, "run_times": {"this_property": ["r²SCAN single point with independent-particle optics (6 atoms, 672 k-points, 47 empty bands): 21 min on 4 vCPUs (AMD EPYC)."]}}